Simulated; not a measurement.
{"reaction": "Mg(NMe2)2 + H2O → Mg(NMe2)(OH) + HNMe2", "what": "Exchange of NMe2 in bis(dimethylamido)magnesium with H2O, in the gas", "ligands": {"NMe2": "dimethylamido", "OH": "hydroxo"}, "about": "Each species is calculated as one uncharged molecule in vacuum, in its lowest form found, whatever its form in a real solid, liquid or vapour. Molecules are chosen to fill series, and some have never been made.", "series": ["Exchange of NMe2 in M(NMe2)2 with H2O, in the gas", "Exchange of X in MgX2 with H2O, in the gas"], "method": {"program": "The DFT code, in Gaussian basis sets, with all electrons and scalar relativity (X2C).", "structures": "Shapes, conformers and spins were searched with the learned potential OrbMol-v2. The lowest few of each spin were then relaxed in PBE0-D3(BJ), which also gave the harmonic vibrations. That used x2c-TZVPPall on C and H, and the energies' basis on other atoms.", "energies": "Single points on those structures, each with a search for lower electronic states, in x2c-TZVPPall (quadruple zeta from K on) with added diffuse functions, and with no counterpoise correction. Open shells are unrestricted, and so is a singlet where that lowers it. Each species has the spin that is lowest in ωB97M-V, which is the main method. ωB97M(2) is a double hybrid.", "CCSD(T)": "On restricted Hartree–Fock orbitals, in x2c-TZVPPall, plus MP2's change on going to x2c-QZVPPall with added diffuse functions. Hf to Hg instead have cc-pwCVTZ-PP and cc-pwCVQZ-PP, with core potentials. The valence is correlated, with any shells just under it, and the rest is frozen. It isn't extrapolated to a complete basis.", "thermal_terms": "An ideal gas at 1 bar, of rigid rotors with PBE0-D3(BJ)'s unscaled harmonic vibrations. The entropy of modes under about 100 cm⁻¹ is damped by Grimme's formula. Only one conformer counts, so entropies and free energies of floppy molecules are rough. All the methods share these terms, and the spin–orbit shift.", "charges_and_bond_orders": "Intrinsic charges and spin populations come from the DFT code's own form of intrinsic atomic orbitals, and bond orders are Wiberg–Mayer indices in similar orbitals.", "spin_orbit_coupling": "Only degenerate radicals' first-order lowering is counted, from their PBE0 orbitals, or for a free atom from the DFT code's built-in PBE atom."}, "check_against_measurements": "This reaction counts as unchecked, as the check had too few cases like it. On 30 measured exchange enthalpies (nearly all the mean, per ligand, of replacing all of a centre's halides, methyls or hydrides with HF or water), ωB97M-V is off by a mean of 5 kJ/mol (11%), and passes the marks that were set beforehand.", "check_of_the_search": "Of 139 random reactions that were searched again, with 2.5 times the effort and other random starts, 0 of 263 species and 2 of 32 saddles came out over 4 kJ/mol lower. The largest fall in a barrier was 41 kJ/mol (13%). The reaction enthalpies moved by a mean of 0.1 kJ/mol (0.04%). That leaves out 1 whose repeat hadn't ended.", "products_less_reactants": {"enthalpy_at_298_K_kJ_per_mol": {"ωB97M-V": -70.1, "PBE0-D3(BJ)": -65.2, "r²SCAN-D4": -70.2, "ωB97M(2)": -68.1, "CCSD(T)": -67.4}, "agreement": "The 5 values agree on its sign. They span 5 kJ/mol, or 7% of ωB97M-V's.", "its_parts_kJ_per_mol": {"ωB97M-V electronic energy": -73.2, "spin–orbit shift": 0.0, "PBE0-D3(BJ) zero-point energy": 5.8, "heating to 298 K": -2.7}, "PBE0-D3(BJ)_entropy_at_298_K_J_per_mol_K": 39, "ωB97M-V_Gibbs_energy_at_1_bar_kJ_per_mol": {"298 K": -82, "500 K": -91, "700 K": -101}, "D3(BJ)_dispersion's_part_of_PBE0's_value_kJ_per_mol": 4.0}, "barrier": {"path": "One step, in the reactant's spin, in which one molecule of the co-reactant binds to the centre, and passes a hydrogen to the leaving ligand's donor atom. No other mechanism was searched, and one may be faster. Any complex of the two reactants isn't calculated here. Where a Lewis acid meets a base such as NH3 or H2O, the barrier from their complex can be higher by 100 kJ/mol or more.", "no_result": "In 48 tries the learned potential OrbMol-v2 found no saddle point that joins these reactants and products. That doesn't show that there is none."}, "species": [{"species": "Mg(NMe2)2", "name": "bis(dimethylamido)magnesium", "formula": "C4H12MgN2", "spin": "singlet", "starts_relaxed": {"by the learned potential": 32, "by DFT, until clearly higher": 1}, "in_PBE0-D3(BJ)": {"bonds_to_the_centre": [{"ligand": "NMe2", "count": 2, "distances_Å": {"Mg–N": 1.894}, "bond_order": 0.39, "relaxed_force_constant_N_per_m": 267, "ligand's_intrinsic_charge_e": -0.81}], "angles_degrees": {"N–Mg–N": [180]}, "centre's_charge_e": {"intrinsic": 1.62, "Bader": 1.68}, "dipole_moment_D": 0.03, "highest_filled_level_eV": -5.43, "orbital_gap_eV": 4.47, "zero_point_energy_kJ_per_mol": 424.4, "entropy_at_298_K_J_per_mol_K": 411, "strongest_harmonic_infrared_bands_[cm⁻¹,km/mol]": [[1018, 226], [1217, 159], [2933, 601], [2950, 305], [3057, 189]], "atoms_Å": "Mg 0.000 0.000 0.000; C -0.494 -0.305 -2.903; N 0.435 -0.362 -1.808; C 1.743 -0.736 -2.274; H -1.497 -0.020 -2.567; H -0.593 -1.274 -3.421; H -0.194 0.429 -3.671; H 2.146 -0.022 -3.013; H 1.747 -1.725 -2.763; H 2.466 -0.784 -1.452; C -0.907 -0.600 2.752; N -0.430 0.373 1.807; C -0.316 1.666 2.427; H -0.235 -0.706 3.620; H -0.998 -1.592 2.298; H -1.900 -0.341 3.157; H -1.281 2.031 2.817; H 0.383 1.661 3.281; H 0.048 2.421 1.722"}}, {"species": "H2O", "name": "water", "formula": "H2O", "smiles": "O", "spin": "singlet"}, {"species": "Mg(NMe2)(OH)", "name": "(dimethylamido)(hydroxo)magnesium", "formula": "C2H7MgNO", "spin": "singlet", "starts_relaxed": {"by the learned potential": 32, "by DFT, until clearly higher": 1}, "in_PBE0-D3(BJ)": {"bonds_to_the_centre": [{"ligand": "NMe2", "count": 1, "distances_Å": {"Mg–N": 1.89}, "bond_order": 0.39, "relaxed_force_constant_N_per_m": 271, "ligand's_intrinsic_charge_e": -0.81}, {"ligand": "OH", "count": 1, "distances_Å": {"Mg–O": 1.779}, "bond_order": 0.33, "relaxed_force_constant_N_per_m": 200, "ligand's_intrinsic_charge_e": -0.87}], "angles_degrees": {"N–Mg–O": [177]}, "centre's_charge_e": {"intrinsic": 1.68, "Bader": 1.72}, "dipole_moment_D": 0.79, "highest_filled_level_eV": -5.46, "orbital_gap_eV": 4.39, "zero_point_energy_kJ_per_mol": 243.9, "entropy_at_298_K_J_per_mol_K": 368, "strongest_harmonic_infrared_bands_[cm⁻¹,km/mol]": [[113, 117], [204, 160], [1017, 113], [2935, 270], [2952, 153]], "atoms_Å": "Mg 0.000 0.000 0.000; C -2.333 0.311 1.790; N -1.193 -0.468 1.390; C -1.086 -1.657 2.193; H -2.431 1.222 1.190; H -3.280 -0.245 1.683; H -2.276 0.628 2.845; H -0.973 -1.429 3.267; H -0.222 -2.264 1.905; H -1.975 -2.304 2.105; O 1.069 0.398 -1.365; H 1.863 0.809 -1.680"}}, {"species": "HNMe2", "name": "dimethylamine", "formula": "C2H7N", "smiles": "CNC", "spin": "singlet"}], "run_times": ["search over shapes, conformers and spins, with the learned potential OrbMol-v2, 4 runs (3 to 19 atoms): 13 to 78 s each on 4 vCPUs (AMD EPYC).", "PBE0-D3(BJ) relaxations and vibrations, in the DFT code (19 atoms): 42 s on 8 vCPUs (AMD EPYC).", "single points in four functionals, with PBE0's charges and bond orders, in the DFT code (19 atoms): 56 s on 8 vCPUs (AMD EPYC).", "PBE0-D3(BJ) relaxations and vibrations, in the DFT code, 3 runs (3 to 12 atoms): 7 to 58 s each on 4 vCPUs (AMD EPYC).", "single points in four functionals, with PBE0's charges and bond orders, in the DFT code, 3 runs (3 to 12 atoms): 13 to 56 s each on 4 vCPUs (AMD EPYC).", "CCSD(T) in a triple-zeta basis, and MP2 in a quadruple-zeta one, in the DFT code, 2 runs (12 to 19 atoms): 33 to 221 s each on 16 vCPUs (AMD EPYC).", "CCSD(T) in a triple-zeta basis, and MP2 in a quadruple-zeta one, in the DFT code (3 atoms): 3 s on 4 vCPUs (AMD EPYC).", "CCSD(T) in a triple-zeta basis, and MP2 in a quadruple-zeta one, in the DFT code (10 atoms): 11 s on 8 vCPUs (AMD EPYC).", "search for the saddle point, with the learned potential OrbMol-v2 (22 atoms): 967 s on 4 vCPUs (AMD EPYC)."]}